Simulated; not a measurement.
{"step": "CH2NH2* → CH2* + NH2*", "face": "C54-TiSi₂(131)", "about": "Part of a network of reactions for the thermal atomic layer deposition of TiSi2 on itself. The slab was cut from the crystal at rev-vdW-DF2's lattice (a = 4.805, b = 8.267, c = 8.541 Å), and is 7.5 Å thick, with its lowest 50% of atoms held and Si and Ti outermost. In rev-vdW-DF2 its surface energy is 10% above that of the lowest face that was tried, (111), at chemical potentials midway between those of the film's equilibria with its two neighbouring solids. In rev-vdW-DF2's tests of this slab with Cl, CO and an adatom, a finer k-mesh than the energies' moved an energy of adsorption by up to 0.01 eV (0.8%), a wider cell (where the site was the same) by 0.008 eV (0.5%), and more held layers by 0.01 eV (0.7%), where the percentages are of those energies' mean size. By rev-vdW-DF2's static energies this ending would take up more Si even at the film's Si-poor limit, so a lone fragment here binds to a face that would probably be partly covered. The film is taken to be this form of the crystal, though it may grow in another, or be amorphous.", "method": "Plane-wave PAW DFT in our DFT code. rev-vdW-DF2 made the structures and vibrations, from starts that learned potentials proposed, and r²SCAN+rVV10, optB88-vdW and RPBE are single points on those structures. optB88-vdW is close kin to rev-vdW-DF2, so their agreement shows little, and RPBE has no dispersion, so it binds large fragments too weakly. A star marks what is adsorbed. Each fragment is alone in its cell on a clean face, where a film that grows is crowded and rough. Energies are electronic, with no zero-point energy unless they say so. The slab is Ti24Si48, with its lowest 36 atoms held, in a cell of 1.11 nm² by 22.5 Å, with a dipole correction. Its k-mesh is 2×2 shifted for structures and 3×3 shifted for energies, which are extrapolated from a Gaussian smearing of 0.2 eV. Each energy had a search for lower electronic states. rev-vdW-DF2's also tested for a magnet, and the other methods have spin only where it found one. Wavenumbers are with the slab held still, so by the reduced mass the stretch of a bond to one of its atoms is too low, by up to about half where that atom is much the lighter. Reactants and products are each at their lowest found, and apart, from runs that aren't among those timed here. Atoms count as bonded within 1.22 times the sum of their covalent radii plus 0.1 Å, and hollows of different stacking aren't told apart.", "search": "The learned potential PET-MAD began 18 scans and 40 guesses with the bonds half made, and refined the lowest, which it also tried at 24 other places. Another learned potential climbed from 32 copies of the lowest tops. DFT tried 2 of the lowest paths, and a lower one may exist. Moves between sites and conformers are taken to be faster than the step. One calculator jumped between all these structures, which is the likely cause of any warning on its trajectory's energy.", "known_errors": ["Against 15 barriers of small molecules on Ru, Rh, Ir and NiAl, derived from measurements (three are those of functionals that match molecular beams, one of them RPBE), the mean absolute error was 0.41 eV (46% of the mean size) in rev-vdW-DF2, 0.50 (55%) in r²SCAN+rVV10, 0.35 (39%) in optB88-vdW and 0.16 (18%) in RPBE. On average rev-vdW-DF2 put the 7 from the gas 0.56 eV (77%) too low, the 5 splittings on the surface 0.29 eV (31%) too low and the 3 recombinations 0.28 eV (22%) too high. In rev-vdW-DF2, 29 differences between them of over 0.2 eV (0.87 on average) were 58% off, and 86% had the right sign. So rev-vdW-DF2 missed our pass mark (0.2 eV and 25%, with differences under 50% off and 85% right in sign). RPBE met it. Trends between faces are barely tested. No measured case had a halogen, a precursor or a large ligand, or was on Mo or a silicide.", "A random 162 steps were searched again on PET-MAD alone, about three times as hard and from another seed. In rev-vdW-DF2 its top was over 0.1 eV lower (about 14% of a typical barrier) in 24, and that much higher in 11. Only 10 of the lower ones were converged saddles that lead to the products, and those were at most 0.5 eV lower.", "As a test of the program alone, VASP made r²SCAN+rVV10 single points on the same structures for 1099 steps of smaller fragments without spin. Its barriers differed from our DFT code's by a mean 0.004 eV (0.6% of their mean size), and by at most 0.03."], "outcome": "The top is a saddle that was converged on DFT's forces, with a negative curvature along its mode. DFT relaxations from its two sides gave the structures before and after it. Those could stop at 0.05 eV/Å, so either may be a shelf and no true minimum.", "top_above_the_reactants_eV": {"rev-vdW-DF2": 0.85, "r²SCAN+rVV10": 0.91, "optB88-vdW": 0.88, "RPBE": 0.97, "range": "0.12 eV, 13% of their mean size (0.06 eV without RPBE)"}, "reaction_energy_eV": {"rev-vdW-DF2": -0.75, "r²SCAN+rVV10": -0.84, "optB88-vdW": -0.75, "RPBE": -0.6, "range": "0.24 eV, 33% of their mean size (0.09 eV without RPBE)", "signs": "agree"}, "rates": {"about": "By transition-state theory, at kT/h over the highest in free energy of the top and the two sides, with no tunnelling, diffusion or count of equivalent paths. Where two fragments meet, a constant is per site, and is to be multiplied by both coverages. The adsorbate's atoms vibrate harmonically on a rigid slab, with imaginary modes and those under 50 cm⁻¹ raised to that, which understates the entropy of what is loosely bound.", "°C": [200, 300, 400], "forward": {"rev-vdW-DF2_zero_point_change_to_the_top_eV": -0.14, "rev-vdW-DF2_prefactor_over_the_top_at_300_°C_per_s": "8.5e+12", "log10_rate_constant_per_s": {"rev-vdW-DF2": [5.3, 6.7, 7.7], "r²SCAN+rVV10": [4.7, 6.2, 7.3], "optB88-vdW": [5.0, 6.5, 7.5], "RPBE": [4.1, 5.7, 6.9], "range": [1.2, 1.0, 0.8], "range_without_RPBE": [0.6, 0.5, 0.4]}}, "backward": {"rev-vdW-DF2_zero_point_change_to_the_top_eV": 0.0, "rev-vdW-DF2_prefactor_over_the_top_at_300_°C_per_s": "1.4e+13", "log10_rate_constant_per_s": {"rev-vdW-DF2": [-4.0, -1.0, 1.2], "r²SCAN+rVV10": [-5.5, -2.2, 0.1], "optB88-vdW": [-4.2, -1.2, 1.0], "RPBE": [-3.6, -0.7, 1.4], "range": [1.9, 1.5, 1.3], "range_without_RPBE": [1.5, 1.2, 1.1]}}}, "in_rev-vdW-DF2": {"apart": {"CH2NH2*": "C to 1 Si; N to 1 Ti", "CH2*": "C to 1 Si and 2 Ti; H to 1 Ti", "NH2*": "N to 1 Si and 1 Ti"}, "along_the_path": {"before": {"eV_against_the_top_on_the_structures_mesh": -0.75, "parting_C1–N4_Å": 1.5, "bonded": "C to 1 Si and 1 Ti; H to 1 Ti; N to 1 Ti"}, "top": {"eV_against_the_top_on_the_structures_mesh": 0.0, "parting_C1–N4_Å": 1.98, "bonded": "C to 1 Si and 2 Ti; H to 1 Ti; N to 1 Ti"}, "after": {"eV_against_the_top_on_the_structures_mesh": -1.04, "parting_C1–N4_Å": 3.01, "bonded": "C to 1 Si and 2 Ti; H to 1 Ti; N to 1 Ti"}}, "at_the_top": {"bonds_to_the_slab_Å": {"C1–Si(s)": [1.91], "C1–Ti(s)": [2.36, 2.58], "H2–Ti(s)": [2.04], "N4–Ti(s)": [2.02]}, "own_bonds_Å": {"C1–H2": 1.13, "C1–H3": 1.09, "N4–H5": 1.02, "N4–H6": 1.02}, "bader_charge_e": -1.02, "bader_charges_e": {"C1": -0.82, "H2": 0.01, "H3": 0.07, "N4": -1.03, "H5": 0.38, "H6": 0.37}, "work_function_eV": {"clean": 4.38, "with_it": 3.71}, "d_band_centre_of_the_bonded_atoms_when_clean_eV": 1.09, "largest_move_of_a_slab_atom_Å": 0.14, "wavenumbers_cm-1": "445i 101 194 291 400 462 480 586 704 745 835 990 1427 1470 2639 3030 3386 3484", "structure_Å": "C1 0.00 0.00 1.30; H2 -0.60 -0.95 1.39; H3 0.58 0.05 2.23; N4 -1.30 1.32 2.01; H5 -1.93 0.72 2.54; H6 -0.72 1.87 2.66; Ti(s) -0.54 -1.26 -0.63; Ti(s) -1.47 1.69 0.03; Si(s) 1.12 0.62 -0.13"}}, "run_times": ["a search for a fragment's poses with the learned potential PET-MAD (78 atoms): 140 s on 16 vCPUs (Intel Xeon).", "a search for a step's saddles with the learned potential PET-MAD (78 atoms): 589 s on 16 vCPUs (AMD EPYC).", "rev-vdW-DF2 search for a saddle and its ends in our DFT code, with the learned potential PET-MAD choosing the steps (78 atoms): 807 s on 16 vCPUs (Intel Xeon).", "rev-vdW-DF2 relaxation of a slab in our DFT code (72 atoms): 31 s on 16 vCPUs (AMD EPYC).", "rev-vdW-DF2 single point on a slab in our DFT code, with a search for lower electronic states, 3 runs (72 to 78 atoms): 17 to 180 s each on 16 vCPUs (AMD EPYC, Intel Xeon).", "r²SCAN+rVV10 single point on a slab in our DFT code, with a search for lower electronic states, 2 runs (72 to 78 atoms): 97 to 102 s each on 16 vCPUs (AMD EPYC).", "optB88-vdW single point on a slab in our DFT code, with a search for lower electronic states, 2 runs (72 to 78 atoms): 32 to 41 s each on 16 vCPUs (AMD EPYC).", "RPBE single point on a slab in our DFT code, with a search for lower electronic states, 2 runs (72 to 78 atoms): 25 to 38 s each on 16 vCPUs (AMD EPYC, Intel Xeon).", "searches for saddles and their ends with a learned potential, and not DFT (78 atoms): 5 s on one shared H100.", "rev-vdW-DF2 force constants of an adsorbate by finite differences in our DFT code (78 atoms): 302 s on 16 vCPUs (AMD EPYC)."]}